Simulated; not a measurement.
{"material": "Pnma TiSi(001) on R-3m PtCoO₂(0001)", "family": "joints between two conductors", "design": {"substrate": "PtCoO2", "film": "TiSi", "fit": 1}, "method": "One abrupt interface between two stoichiometric slabs in vacuum, at 0 K, with the film strained to the substrate. Indices are on the axes of each space group's standard setting. Each crystal was relaxed beforehand in r²SCAN+rVV10 in VASP. The learned potential PET-MAD ranked its faces and endings, and with D3 chose the arrangement, and but for magnetic metals and some other magnets set the film's thinning and inner displacements and each slab's far face, which DFT holds as they are. r²SCAN+rVV10 in our DFT code (PAW, 480 eV, dipole correction) relaxed up to 6 Å on each side of the interface, and the same atoms of each slab alone, for up to three pairs of endings. The values are those of the pair with the highest work of separation less the cost of its two cuts, which is the potential's less what the bare slabs gain in DFT.", "check_against_measurements": {"summary": "The works were compared with published values for 30 pairs. The 6 pairs of solid elements, whose values rest on estimated surface energies, were 0.27 J/m² off (root mean square), but the 24 of a metal on a carbide, nitride or boride, mostly measured as liquid drops and then raised by 28% (the median by which the solid metals' calculated surface energies exceed their liquids' measured surface tensions), were 1.3 J/m² too high on average, and their differences hardly beat predicting none (1.15 against 1.26 J/m²). The work functions of 41 faces, nearly all of elements, were 0.31 eV off, and 0.11 eV too low on average. Works between other compounds, and the distance, are unchecked. About a fifth of the library was added after this comparison: most of its magnets, ordered alloys and semimetals, every crystal of over 24 atoms, and those with Pr, Nd or a noble gas.", "properties": {"work of separation": {"bar": "missed, with an error in a change of 1.18 J/m², against a bar of 0.45 and 1.44 for predicting no change", "least_change_taken_as_resolved": "1.45 J/m²"}, "contact potential": {"bar": "missed, with an error in a change of 0.41 eV, against a bar of 0.30 and 0.82 for predicting no change", "least_change_taken_as_resolved": "0.45 eV"}}}, "warnings": ["Nothing tests how far the two crystals would react in time, or whether this interface could be grown. Other faces, endings or oxygen contents can give very different values."], "caution": "Some of these results are doubtful; see the notes after them.", "substrate": {"formula": "PtCoO2", "space_group": "R-3m", "lattice_lengths_A": [2.815, 2.815, 17.819], "face": "(0001)", "cells_in_the_ending": 1, "outer_planes_before_relaxing": "Pt, O at 2.0 Å, Co at 3.0 Å", "on_the_relaxed_bare_face": "each element's outermost atom lies at a depth of 0.0 Å for Pt, 2.1 Å for O and 3.0 Å for Co", "bare_work_function_eV": 5.28}, "film": {"formula": "TiSi", "space_group": "Pnma", "lattice_lengths_A": [6.5, 3.627, 4.988], "face": "(001)", "cells_in_the_ending": 1, "outer_planes_before_relaxing": "TiSi, TiSi at 1.2 Å, TiSi at 2.5 Å", "on_the_relaxed_bare_face": "each element's outermost atom lies at a depth of 0.0 Å for Si and 0.1 Å for Ti", "note": "The lattice lengths are the unstrained crystal's, and the bare levels the strained film's.", "bare_work_function_eV": 3.98}, "fit": "2 cells of TiSi(001) on 7 of PtCoO₂(0001), with [1-10] along [41-50], in 48.1 Å² and 96 atoms; the film is strained by +2.7% and −0.8% in the plane and −0.4% along its normal", "values": {"work_of_separation_J_per_m2": 5.8, "shortest_distance_across_A": 2.28, "contact_potential_eV": -1.3}, "standard_errors": {}, "definitions": {"work_of_separation_J_per_m2": "The energy to part the interface into two relaxed slabs, with the film still strained.", "shortest_distance_across_A": "The shortest distance between an atom of the substrate and one of the film.", "contact_potential_eV": "The film's work function less the substrate's, on the bare faces that join."}, "search": ["the learned potential PET-MAD, with D3's dispersion, relaxed 32 placings of 2 pairs of endings, and has a work of separation of 5.85 J/m² for this one", "PtCoO₂ ends, before relaxing and in one cell of its face, in Pt, O at 2.0 Å, Co at 3.0 Å", "TiSi ends, before relaxing and in one cell of its face, in TiSi, TiSi at 1.2 Å, TiSi at 2.5 Å"], "other_endings": [], "bonding": "shortest distance across 2.28 Å (Si–Pt, the film's atom first); contacts within 1.17 times their covalent radii and 0.7 Å of both atoms' shortest: Si–Pt 20.8 per nm² at 2.28–2.59 Å, Ti–Pt 20.8 per nm² at 2.42–3.00 Å", "structure": {"cell_A": [[-1.408, 7.315, 0.0], [-5.631, -4.876, 0.0], [0.0, 0.0, 35.84]], "symbols": "O Co O Pt O Co O Pt O Co O Pt O Co O Pt O Co O Pt O Co O Pt O Co O Pt O Co O Pt O Co O Pt O Co O Pt O Co O Pt O Co O Pt O Co O Pt O Co O Pt Ti Si Si Ti Ti Si Si Ti Ti Si Si Ti Ti Si Si Ti Ti Si Si Ti Ti Si Si Ti Ti Si Si Ti Ti Si Si Ti Ti Si Si Ti Ti Si Si Ti", "substrate_atoms": 56, "positions_from_the_learned_potential_A": [[-2.81, -1.63, 6.54], [-4.22, -0.81, 7.41], [-5.63, -0.0, 8.41], [-5.63, -0.0, 10.38], [-5.63, -0.01, 12.37], [-2.82, -1.62, 13.36], [-4.24, -0.83, 14.31], [-4.19, -0.82, 16.46], [-4.22, 0.81, 6.54], [-5.63, 1.62, 7.41], [-7.04, 2.44, 8.41], [-1.41, 7.31, 10.38], [-7.03, 2.44, 12.37], [-4.22, 0.81, 13.32], [-5.64, 1.61, 14.24], [-5.63, 1.59, 16.33], [-1.41, 0.81, 6.54], [-2.81, 1.62, 7.41], [-4.22, 2.44, 8.41], [-4.22, 2.44, 10.38], [-4.22, 2.44, 12.37], [-1.39, 0.83, 13.33], [-2.81, 1.64, 14.24], [-2.83, 1.61, 16.34], [-2.81, 3.25, 6.54], [-4.22, 4.06, 7.41], [-4.22, -2.44, 8.41], [-4.22, -2.44, 10.38], [-4.21, -2.43, 12.39], [-2.83, 3.26, 13.33], [-4.24, 4.07, 14.35], [-4.29, 4.04, 16.65], [-5.63, 3.25, 6.54], [-5.63, -3.25, 7.41], [-1.41, 2.44, 8.41], [-1.41, 2.44, 10.38], [-1.41, 2.45, 12.37], [-5.64, 3.26, 13.35], [-5.63, -3.25, 14.28], [-5.7, -2.95, 17.51], [-5.63, -1.63, 6.54], [-1.41, 4.06, 7.41], [-2.81, 4.87, 8.41], [-2.82, 4.88, 10.38], [-2.83, 4.89, 12.38], [-5.63, -1.64, 13.34], [-1.41, 4.05, 14.29], [-1.5, 4.1, 16.42], [-1.41, 5.69, 6.54], [-1.41, -0.81, 7.41], [-2.81, -0.0, 8.41], [-2.82, -0.0, 10.38], [-2.81, -0.01, 12.37], [-1.41, 5.69, 13.32], [-1.39, -0.78, 14.3], [-1.3, -0.62, 16.44], [-3.62, -2.2, 29.21], [-6.12, -2.16, 29.3], [-5.37, 2.66, 28.38], [-2.77, 2.5, 28.18], [-5.51, -2.87, 26.87], [-4.33, 4.3, 26.84], [-2.23, 1.88, 25.77], [-4.82, 2.02, 25.73], [-3.5, -2.34, 24.43], [-6.09, -2.21, 24.36], [-5.38, 2.67, 23.31], [-2.8, 2.54, 23.27], [-5.52, -2.86, 22.0], [-4.35, 4.32, 21.86], [-2.29, 1.81, 20.87], [-4.86, 2.06, 20.71], [-3.51, -2.29, 19.38], [-6.09, -2.22, 19.66], [-5.44, 2.69, 18.31], [-2.71, 2.72, 18.48], [-0.81, 0.23, 29.21], [-3.31, 0.28, 29.3], [-2.55, 5.1, 28.38], [-5.59, 0.06, 28.18], [-2.7, -0.44, 26.87], [-1.52, 6.74, 26.84], [-5.05, -0.56, 25.77], [-2.0, 4.45, 25.73], [-0.68, 0.1, 24.43], [-3.27, 0.23, 24.36], [-2.57, 5.11, 23.31], [-5.62, 0.09, 23.26], [-2.69, -0.44, 21.98], [-1.52, 6.75, 21.9], [-4.97, -0.52, 20.84], [-2.02, 4.49, 20.73], [-0.74, 0.05, 19.5], [-2.9, 0.09, 18.18], [-2.65, 5.23, 18.23], [-5.69, 0.01, 18.39]], "relaxed_positions_A": [[-2.81, -1.63, 6.54], [-4.22, -0.81, 7.41], [-5.63, -0.0, 8.41], [-5.63, -0.0, 10.38], [-5.63, -0.01, 12.38], [-2.82, -1.62, 13.38], [-4.24, -0.83, 14.33], [-4.16, -0.82, 16.46], [-4.22, 0.81, 6.54], [-5.63, 1.62, 7.41], [-7.04, 2.44, 8.41], [-1.41, 7.31, 10.38], [-7.03, 2.44, 12.37], [-4.22, 0.81, 13.33], [-5.64, 1.61, 14.26], [-5.62, 1.57, 16.35], [-1.41, 0.81, 6.54], [-2.81, 1.62, 7.41], [-4.22, 2.44, 8.41], [-4.22, 2.44, 10.38], [-4.22, 2.44, 12.38], [-1.39, 0.83, 13.33], [-2.81, 1.63, 14.26], [-2.85, 1.61, 16.34], [-2.81, 3.25, 6.54], [-4.22, 4.06, 7.41], [-4.22, -2.44, 8.41], [-4.22, -2.44, 10.38], [-4.21, -2.43, 12.39], [-2.83, 3.26, 13.34], [-4.24, 4.07, 14.37], [-4.3, 4.05, 16.6], [-5.63, 3.25, 6.54], [-5.63, -3.25, 7.41], [-1.41, 2.44, 8.41], [-1.41, 2.44, 10.38], [-1.41, 2.45, 12.37], [-5.64, 3.27, 13.36], [-5.64, -3.25, 14.3], [-5.66, -2.94, 17.55], [-5.63, -1.63, 6.54], [-1.41, 4.06, 7.41], [-2.81, 4.87, 8.41], [-2.82, 4.88, 10.38], [-2.83, 4.88, 12.39], [-5.63, -1.65, 13.36], [-1.41, 4.05, 14.3], [-1.53, 4.11, 16.4], [-1.41, 5.69, 6.54], [-1.41, -0.81, 7.41], [-2.81, -0.0, 8.41], [-2.82, -0.0, 10.38], [-2.82, -0.01, 12.38], [-1.41, 5.69, 13.33], [-1.38, -0.78, 14.32], [-1.27, -0.57, 16.46], [-3.63, -2.21, 29.25], [-6.13, -2.17, 29.35], [-5.37, 2.65, 28.42], [-2.78, 2.49, 28.22], [-5.52, -2.88, 26.91], [-4.34, 4.29, 26.88], [-2.24, 1.87, 25.81], [-4.82, 2.01, 25.77], [-3.51, -2.35, 24.47], [-6.09, -2.22, 24.41], [-5.39, 2.66, 23.35], [-2.8, 2.52, 23.29], [-5.53, -2.87, 22.04], [-4.36, 4.31, 21.87], [-2.29, 1.78, 20.88], [-4.87, 2.05, 20.74], [-3.51, -2.31, 19.38], [-6.09, -2.24, 19.69], [-5.43, 2.66, 18.34], [-2.71, 2.71, 18.49], [-0.81, 0.22, 29.25], [-3.31, 0.27, 29.35], [-2.56, 5.09, 28.42], [-5.59, 0.05, 28.22], [-2.7, -0.45, 26.91], [-1.52, 6.73, 26.88], [-5.05, -0.57, 25.81], [-2.01, 4.44, 25.77], [-0.69, 0.08, 24.47], [-3.28, 0.22, 24.41], [-2.57, 5.1, 23.35], [-5.62, 0.07, 23.28], [-2.7, -0.45, 22.01], [-1.53, 6.74, 21.92], [-4.96, -0.54, 20.83], [-2.03, 4.46, 20.76], [-0.75, 0.03, 19.53], [-2.89, 0.1, 18.21], [-2.66, 5.22, 18.23], [-5.7, -0.03, 18.39]], "largest_force_eV_per_A": 0.012}, "notes_on_the_results": {"warnings": ["The joined cell has rearranged, moving an atom of Pt in PtCoO₂ by 1.3 Å and an atom of Si in TiSi by 1.3 Å, and another search could end elsewhere.", "The crystals have begun to react or mix, and the values include that. These atoms have lost at least half of their shortest bonds to their own crystal, and are bonded to the other: 1 Pt of PtCoO₂ (from O to Si)."]}, "run_times": ["structure search with the learned potential PET-MAD and D3 (96 atoms): 280 s on 16 vCPUs (AMD EPYC).", "r²SCAN+rVV10 relaxation of a slab in our DFT code, 3 runs (40 to 96 atoms): 65 to 203 s each on 16 vCPUs (AMD EPYC).", "r²SCAN+rVV10 single point of a slab in our DFT code, 3 runs (40 to 96 atoms): 21 to 171 s each on 16 vCPUs (AMD EPYC, Intel Xeon)."]}